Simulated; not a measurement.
{"material": "amorphous Sr₀.₇Ti₀.₃O₁.₃ on Si", "family": "amorphous insulators on silicon, germanium and other cubic channels", "design": {"channel": "Si", "host": "Sr", "guest": "Ti", "share": 0.3, "nitrogen": 0}, "what": "one periodic stack of amorphous Sr₀.₇Ti₀.₃O₁.₃ and Si(001), with two interfaces", "formula": "Sr35Ti15O81Si88", "method": "A stack is periodic, with two abrupt interfaces on Si(001), and has no native oxide, interlayer, hydrogen or fixed charge. The insulator has just enough extra anions to take the electrons of the faces' cut bonds. The insulator was melted and quenched between the faces by the learned potential PET-MAD, with every mass set to 25 u, under restraints that keep the channel whole, its back bonds free of anions, the anions apart and the film unpolarised. Then r²SCAN relaxed it for up to about eight steps at one k-point, with the channel's inner planes held, and lined up the two sides by the potentials at their atoms. The insulator's edges are medians over 6 cells of the glass alone, which PET-MAD quenched and r²SCAN relaxed. They are from PBE0 with 1/ε∞ of exact exchange, in one snapshot of PET-MAD's zero-point and 300 K vibrations. The channel's edges are HSE06's at r²SCAN's lattice, with the valence edge raised as spin–orbit coupling raises r²SCAN's. The code is our DFT code, but for the channel's lattice and spin–orbit shift and the glass's ε∞, which are VASP's.", "check_against_measurements": {"summary": "This method failed its check, against internal photoemission from one group on 12 channels and photoemission from seven groups on silicon. Between channels, a change in the insulator's conduction edge over the channel's valence edge was 0.68 eV off (root mean square), where 0.5 was allowed and predicting no change gives 0.70. A change of insulator was 0.69 eV off for electrons, against 0.64, and 0.87 for holes, against 0.92. Without silica, both were about twice as far off as predicting no change. Against internal photoemission, the conduction edges of insulators other than silica lay 0.5 eV too low on silicon, on average, and 0.5 eV too high on germanium. Barriers for holes were 0.7 eV too high on average, and Al₂O₃'s and HfO₂'s on silicon 0.9 to 2.3 eV too high. Nine of the alloy channels weren't compared, SiGe among them. The channel's gap, which the barrier for electrons subtracts, is unchecked, as are the density, the permittivity and the bonds.", "properties": {}}, "caveats": ["The potential feels no long-range field, and it sets where the ions near the interface end up, and so the interface's dipole. Melting eight pairs again in r²SCAN moved their mean barriers by up to 0.7 eV, and the standard errors leave that out.", "A stack has a gap if r²SCAN gives it over 0.3 eV at its one k-point. The others are averaged in, and the mean is unsound if they are the majority.", "By our own rule, a cell is partly crystallised if its cations' strongest Bragg peak is over half a perfect crystal's. Glassy ones have 0.15 to 0.4 of it, and some lie between.", "The hybrid's gaps of these glasses can miss those of real films by about 2 eV either way. Silica's is 9.9 eV against a measured 8.9 (Afanas'ev and Stesmans, 2000)."], "this_stack": {"electron_barrier_ev": 1.362, "hole_barrier_ev": 2.974, "r2scan_gap_at_one_k_point_ev": 1.132}, "mean_of_all_stacks": {"electron_barrier_ev": 1.476, "hole_barrier_ev": 2.86, "percent_with_a_gap": 90.0}, "partly_crystallised": false, "strongest_bragg_peak_of_the_cations": 0.261, "mean_atom_of_the_channel_faces": {"bonds_to_insulator_anions": 2.0, "bonds_to_insulator_cations": 0.0, "bonds_along_the_face": 0.0, "share_with_under_four_bonds": 0.0}, "largest_force_left_ev_angstrom": 0.386, "quench_ps": 13.8, "structure_from_learned_potential": {"lattice_angstrom": [[10.88, 0.0, 0.0], [0.0, 10.88, 0.0], [0.0, 0.0, 34.528]], "sites_fractional": [["Si", 0.0064, 0.0316, 0.3984], ["Si", 0.2209, 0.2347, 0.3941], ["Si", 0.9792, 0.481, 0.3943], ["Si", 0.265, 0.7662, 0.3962], ["Si", 0.4708, 0.9833, 0.3935], ["Si", 0.7656, 0.2688, 0.3935], ["Si", 0.5186, 0.5276, 0.3981], ["Si", 0.7343, 0.7354, 0.3951], ["Si", 0.1202, 0.3763, 0.3537], ["Si", 0.3649, 0.1259, 0.3549], ["Si", 0.1174, 0.8791, 0.3592], ["Si", 0.3742, 0.6262, 0.3564], ["Si", 0.6194, 0.3796, 0.357], ["Si", 0.8721, 0.1276, 0.354], ["Si", 0.6225, 0.8772, 0.3563], ["Si", 0.8729, 0.6258, 0.3555], ["Si", 0.9986, 0.2498, 0.3143], ["Si", 0.2446, 0.9966, 0.3159], ["Si", 0.0001, 0.7517, 0.317], ["Si", 0.2506, 0.5005, 0.3161], ["Si", 0.4977, 0.2503, 0.3168], ["Si", 0.7483, 0.9992, 0.3158], ["Si", 0.4995, 0.7502, 0.3158], ["Si", 0.7481, 0.4993, 0.3158], ["Si", 0.125, 0.125, 0.2757], ["Si", 0.375, 0.375, 0.2757], ["Si", 0.125, 0.625, 0.2757], ["Si", 0.375, 0.875, 0.2757], ["Si", 0.625, 0.125, 0.2757], ["Si", 0.875, 0.375, 0.2757], ["Si", 0.625, 0.625, 0.2757], ["Si", 0.875, 0.875, 0.2757], ["Si", 0.0, 0.0, 0.2363], ["Si", 0.25, 0.25, 0.2363], ["Si", 0.0, 0.5, 0.2363], ["Si", 0.25, 0.75, 0.2363], ["Si", 0.5, 0.0, 0.2363], ["Si", 0.75, 0.25, 0.2363], ["Si", 0.5, 0.5, 0.2363], ["Si", 0.75, 0.75, 0.2363], ["Si", 0.125, 0.375, 0.1969], ["Si", 0.375, 0.125, 0.1969], ["Si", 0.125, 0.875, 0.1969], ["Si", 0.375, 0.625, 0.1969], ["Si", 0.625, 0.375, 0.1969], ["Si", 0.875, 0.125, 0.1969], ["Si", 0.625, 0.875, 0.1969], ["Si", 0.875, 0.625, 0.1969], ["Si", 0.0, 0.25, 0.1575], ["Si", 0.25, 0.0, 0.1575], ["Si", 0.0, 0.75, 0.1575], ["Si", 0.25, 0.5, 0.1575], ["Si", 0.5, 0.25, 0.1575], ["Si", 0.75, 0.0, 0.1575], ["Si", 0.5, 0.75, 0.1575], ["Si", 0.75, 0.5, 0.1575], ["Si", 0.125, 0.125, 0.1182], ["Si", 0.375, 0.375, 0.1182], ["Si", 0.125, 0.625, 0.1182], ["Si", 0.375, 0.875, 0.1182], ["Si", 0.625, 0.125, 0.1182], ["Si", 0.875, 0.375, 0.1182], ["Si", 0.625, 0.625, 0.1182], ["Si", 0.875, 0.875, 0.1182], ["Si", 0.9995, 0.0015, 0.0776], ["Si", 0.2461, 0.2526, 0.0774], ["Si", 0.9968, 0.5021, 0.0778], ["Si", 0.2489, 0.7514, 0.0794], ["Si", 0.497, 0.0025, 0.0793], ["Si", 0.7482, 0.2523, 0.0777], ["Si", 0.4984, 0.5021, 0.0777], ["Si", 0.7494, 0.7499, 0.0773], ["Si", 0.1199, 0.3777, 0.0371], ["Si", 0.3728, 0.1269, 0.0387], ["Si", 0.1255, 0.8746, 0.0391], ["Si", 0.3725, 0.629, 0.0392], ["Si", 0.6205, 0.3781, 0.0372], ["Si", 0.8761, 0.1278, 0.0375], ["Si", 0.6192, 0.8761, 0.0398], ["Si", 0.8723, 0.6252, 0.036], ["Si", 0.9759, 0.2743, 0.996], ["Si", 0.267, 0.9844, 0.9995], ["Si", 0.0208, 0.7325, 0.9981], ["Si", 0.2321, 0.5209, 0.9997], ["Si", 0.5122, 0.2333, 0.9983], ["Si", 0.7268, 0.0183, 0.0019], ["Si", 0.4782, 0.7714, 0.9989], ["Si", 0.7606, 0.4831, 0.9964], ["Sr", 0.5913, 0.0835, 0.9222], ["O", 0.3716, 0.8726, 0.4054], ["Sr", 0.4662, 0.7839, 0.84], ["O", 0.7155, 0.5209, 0.9536], ["Sr", 0.9363, 0.3023, 0.4717], ["O", 0.5275, 0.7169, 0.9589], ["O", 0.8183, 0.3046, 0.8066], ["O", 0.5088, 0.0319, 0.4361], ["O", 0.5006, 0.0784, 0.6214], ["O", 0.2848, 0.2121, 0.6464], ["O", 0.5219, 0.6197, 0.7121], ["Sr", 0.9783, 0.7553, 0.8479], ["O", 0.3706, 0.8869, 0.5602], ["Sr", 0.9766, 0.452, 0.6457], ["O", 0.8324, 0.1489, 0.5527], ["O", 0.2285, 0.7205, 0.4395], ["O", 0.5168, 0.3309, 0.6688], ["Ti", 0.7072, 0.5459, 0.8488], ["Sr", 0.3322, 0.4871, 0.6702], ["O", 0.1605, 0.1481, 0.8666], ["O", 0.1322, 0.6315, 0.987], ["Sr", 0.3579, 0.9068, 0.6346], ["O", 0.3232, 0.3252, 0.7499], ["O", 0.1677, 0.9084, 0.5074], ["Sr", 0.2386, 0.261, 0.9299], ["O", 0.7734, 0.4177, 0.6922], ["Sr", 0.6827, 0.3208, 0.5511], ["O", 0.3659, 0.5563, 0.8072], ["O", 0.6643, 0.7949, 0.6118], ["O", 0.5562, 0.5074, 0.5353], ["O", 0.7719, 0.8176, 0.8233], ["O", 0.6016, 0.6418, 0.8738], ["O", 0.5893, 0.1582, 0.5133], ["O", 0.6, 0.9263, 0.8746], ["O", 0.7848, 0.8168, 0.7014], ["O", 0.4739, 0.8939, 0.6928], ["O", 0.8053, 0.4422, 0.5055], ["O", 0.1113, 0.1379, 0.4083], ["O", 0.278, 0.2961, 0.4319], ["Sr", 0.7154, 0.002, 0.4632], ["O", 0.3384, 0.6596, 0.8854], ["O", 0.9981, 0.2418, 0.6172], ["O", 0.5887, 0.8279, 0.5079], ["Ti", 0.2768, 0.5464, 0.8523], ["Sr", 0.9395, 0.1379, 0.7813], ["O", 0.2855, 0.7399, 0.7324], ["O", 0.7315, 0.0706, 0.8073], ["O", 0.623, 0.1281, 0.992], ["O", 0.8658, 0.9159, 0.8847], ["Sr", 0.3133, 0.2508, 0.8215], ["O", 0.1367, 0.4289, 0.7], ["O", 0.1761, 0.0409, 0.5877], ["O", 0.9127, 0.6805, 0.5202], ["Sr", 0.6913, 0.6384, 0.6629], ["O", 0.0549, 0.4162, 0.5237], ["O", 0.0165, 0.2357, 0.9525], ["O", 0.1273, 0.589, 0.8334], ["O", 0.542, 0.2461, 0.8069], ["Sr", 0.8453, 0.3724, 0.91], ["O", 0.0609, 0.8812, 0.6934], ["Ti", 0.2027, 0.909, 0.5576], ["Ti", 0.4363, 0.2284, 0.6315], ["O", 0.8793, 0.0014, 0.6237], ["Ti", 0.8646, 0.1523, 0.6029], ["Sr", 0.5518, 0.0622, 0.7656], ["Sr", 0.1684, 0.2795, 0.573], ["Sr", 0.7261, 0.7434, 0.7644], ["O", 0.1149, 0.1398, 0.7243], ["O", 0.8507, 0.574, 0.8735], ["O", 0.0544, 0.9651, 0.8066], ["Sr", 0.0855, 0.0731, 0.6561], ["Ti", 0.4091, 0.4452, 0.547], ["O", 0.8688, 0.5196, 0.5847], ["Sr", 0.6795, 0.9696, 0.6615], ["Ti", 0.1722, 0.9998, 0.8439], ["O", 0.3702, 0.876, 0.986], ["O", 0.7615, 0.9685, 0.9594], ["O", 0.7279, 0.2159, 0.4355], ["Ti", 0.2323, 0.6332, 0.5921], ["O", 0.4679, 0.2601, 0.9543], ["O", 0.3109, 0.0095, 0.8122], ["O", 0.1322, 0.7712, 0.585], ["Sr", 0.5867, 0.0038, 0.5572], ["Sr", 0.491, 0.2565, 0.4597], ["O", 0.3568, 0.6736, 0.624], ["O", 0.1506, 0.8804, 0.8796], ["Sr", 0.2402, 0.4928, 0.4637], ["Sr", 0.7361, 0.749, 0.9257], ["Sr", 0.1863, 0.9369, 0.7505], ["O", 0.8659, 0.3758, 0.986], ["O", 0.4726, 0.4858, 0.4402], ["Sr", 0.2319, 0.7727, 0.9331], ["O", 0.6829, 0.1586, 0.7092], ["O", 0.9871, 0.7906, 0.9567], ["Sr", 0.3821, 0.8778, 0.48], ["O", 0.8746, 0.3722, 0.4044], ["O", 0.6289, 0.6304, 0.408], ["Ti", 0.4476, 0.7668, 0.7266], ["O", 0.3072, 0.3959, 0.8746], ["O", 0.6996, 0.5474, 0.7943], ["O", 0.7413, 0.1605, 0.8788], ["O", 0.3146, 0.591, 0.5468], ["Sr", 0.173, 0.5763, 0.7651], ["O", 0.1774, 0.493, 0.6123], ["O", 0.2109, 0.0312, 0.9591], ["O", 0.664, 0.3911, 0.8665], ["Sr", 0.8768, 0.4543, 0.7594], ["Sr", 0.9892, 0.0073, 0.9326], ["Ti", 0.7461, 0.9562, 0.8508], ["Sr", 0.5125, 0.447, 0.7683], ["Sr", 0.015, 0.7858, 0.4649], ["O", 0.9435, 0.9932, 0.4387], ["Sr", 0.5218, 0.7138, 0.5661], ["O", 0.3437, 0.353, 0.5118], ["O", 0.0709, 0.3406, 0.7735], ["Ti", 0.6821, 0.2863, 0.677], ["Ti", 0.6937, 0.24, 0.8329], ["Ti", 0.9229, 0.5184, 0.5352], ["Ti", 0.9457, 0.7625, 0.6988], ["Sr", 0.8911, 0.771, 0.5922], ["O", 0.7288, 0.2332, 0.6274], ["O", 0.2894, 0.468, 0.9606], ["O", 0.5183, 0.8295, 0.7704], ["O", 0.9588, 0.6683, 0.7437], ["Sr", 0.6858, 0.6305, 0.4824], ["O", 0.9243, 0.6675, 0.6561], ["O", 0.4256, 0.3402, 0.5899], ["O", 0.7883, 0.7806, 0.4363], ["Sr", 0.4877, 0.5093, 0.9234], ["O", 0.0307, 0.5159, 0.4366], ["Ti", 0.1667, 0.2993, 0.7332]]}, "structure_after_r2scan": {"lattice_angstrom": [[10.88, 0.0, 0.0], [0.0, 10.88, 0.0], [0.0, 0.0, 34.528]], "sites_fractional": [["Si", 0.0108, 0.0289, 0.3974], ["Si", 0.2241, 0.2327, 0.3928], ["Si", 0.9841, 0.4801, 0.3924], ["Si", 0.2697, 0.7628, 0.3954], ["Si", 0.4756, 0.9783, 0.3928], ["Si", 0.7703, 0.2675, 0.3923], ["Si", 0.5233, 0.5246, 0.3973], ["Si", 0.738, 0.7328, 0.3943], ["Si", 0.1238, 0.3746, 0.3526], ["Si", 0.3687, 0.1228, 0.3549], ["Si", 0.1209, 0.8766, 0.3592], ["Si", 0.3773, 0.6233, 0.356], ["Si", 0.622, 0.3772, 0.3566], ["Si", 0.875, 0.1252, 0.3535], ["Si", 0.6261, 0.875, 0.3557], ["Si", 0.8756, 0.6252, 0.3547], ["Si", 0.9994, 0.2493, 0.3138], ["Si", 0.2459, 0.9961, 0.3157], ["Si", 0.0012, 0.7522, 0.3164], ["Si", 0.252, 0.5007, 0.3154], ["Si", 0.4982, 0.2497, 0.3164], ["Si", 0.7493, 0.9991, 0.3153], ["Si", 0.5004, 0.7496, 0.3155], ["Si", 0.749, 0.4989, 0.3154], ["Si", 0.125, 0.125, 0.2757], ["Si", 0.375, 0.375, 0.2757], ["Si", 0.125, 0.625, 0.2757], ["Si", 0.375, 0.875, 0.2757], ["Si", 0.625, 0.125, 0.2757], ["Si", 0.875, 0.375, 0.2757], ["Si", 0.625, 0.625, 0.2757], ["Si", 0.875, 0.875, 0.2757], ["Si", 0.0, 0.0, 0.2363], ["Si", 0.25, 0.25, 0.2363], ["Si", 0.0, 0.5, 0.2363], ["Si", 0.25, 0.75, 0.2363], ["Si", 0.5, 0.0, 0.2363], ["Si", 0.75, 0.25, 0.2363], ["Si", 0.5, 0.5, 0.2363], ["Si", 0.75, 0.75, 0.2363], ["Si", 0.125, 0.375, 0.1969], ["Si", 0.375, 0.125, 0.1969], ["Si", 0.125, 0.875, 0.1969], ["Si", 0.375, 0.625, 0.1969], ["Si", 0.625, 0.375, 0.1969], ["Si", 0.875, 0.125, 0.1969], ["Si", 0.625, 0.875, 0.1969], ["Si", 0.875, 0.625, 0.1969], ["Si", 0.0, 0.25, 0.1575], ["Si", 0.25, 0.0, 0.1575], ["Si", 0.0, 0.75, 0.1575], ["Si", 0.25, 0.5, 0.1575], ["Si", 0.5, 0.25, 0.1575], ["Si", 0.75, 0.0, 0.1575], ["Si", 0.5, 0.75, 0.1575], ["Si", 0.75, 0.5, 0.1575], ["Si", 0.125, 0.125, 0.1182], ["Si", 0.375, 0.375, 0.1182], ["Si", 0.125, 0.625, 0.1182], ["Si", 0.375, 0.875, 0.1182], ["Si", 0.625, 0.125, 0.1182], ["Si", 0.875, 0.375, 0.1182], ["Si", 0.625, 0.625, 0.1182], ["Si", 0.875, 0.875, 0.1182], ["Si", 0.0005, 0.0006, 0.0778], ["Si", 0.2477, 0.2524, 0.0777], ["Si", 0.9981, 0.5021, 0.078], ["Si", 0.2488, 0.7516, 0.0794], ["Si", 0.4985, 0.002, 0.0791], ["Si", 0.7494, 0.2512, 0.0779], ["Si", 0.4991, 0.5014, 0.0782], ["Si", 0.7515, 0.7492, 0.0777], ["Si", 0.1235, 0.379, 0.0378], ["Si", 0.3756, 0.1293, 0.0388], ["Si", 0.1262, 0.8751, 0.0386], ["Si", 0.3748, 0.6299, 0.04], ["Si", 0.6222, 0.3773, 0.0379], ["Si", 0.8793, 0.1283, 0.0378], ["Si", 0.6243, 0.8761, 0.0401], ["Si", 0.8767, 0.6279, 0.0362], ["Si", 0.9796, 0.2769, 0.9972], ["Si", 0.2696, 0.9864, 0.0005], ["Si", 0.0258, 0.7325, 0.9968], ["Si", 0.2363, 0.522, 0.0003], ["Si", 0.519, 0.2318, 0.9982], ["Si", 0.7315, 0.0182, 0.0021], ["Si", 0.4811, 0.7731, 0.0004], ["Si", 0.7643, 0.4833, 0.9988], ["Sr", 0.613, 0.0915, 0.9195], ["O", 0.3754, 0.8693, 0.405], ["Sr", 0.4665, 0.7931, 0.8439], ["O", 0.7177, 0.5246, 0.9561], ["Sr", 0.9682, 0.2904, 0.464], ["O", 0.5223, 0.7193, 0.959], ["O", 0.8201, 0.2943, 0.8017], ["O", 0.5171, 0.023, 0.4355], ["O", 0.507, 0.0533, 0.6221], ["O", 0.2943, 0.2073, 0.6465], ["O", 0.5687, 0.6227, 0.7205], ["Sr", 0.0162, 0.7524, 0.8556], ["O", 0.386, 0.8576, 0.5619], ["Sr", 0.9757, 0.4239, 0.6403], ["O", 0.8241, 0.0982, 0.5532], ["O", 0.2358, 0.7152, 0.4388], ["O", 0.5283, 0.3165, 0.6622], ["Ti", 0.7387, 0.5918, 0.8484], ["Sr", 0.3239, 0.44, 0.6693], ["O", 0.1579, 0.1385, 0.8537], ["O", 0.1363, 0.6308, 0.9856], ["Sr", 0.372, 0.8721, 0.6373], ["O", 0.3293, 0.3475, 0.7409], ["O", 0.185, 0.8933, 0.5086], ["Sr", 0.2495, 0.2625, 0.934], ["O", 0.78, 0.4008, 0.6898], ["Sr", 0.709, 0.2976, 0.5446], ["O", 0.3756, 0.5187, 0.8099], ["O", 0.6763, 0.7756, 0.6126], ["O", 0.5759, 0.4814, 0.5341], ["O", 0.7963, 0.7695, 0.8327], ["O", 0.6159, 0.6568, 0.8756], ["O", 0.5974, 0.1412, 0.5106], ["O", 0.6223, 0.9262, 0.875], ["O", 0.8167, 0.8074, 0.6992], ["O", 0.4918, 0.8783, 0.6959], ["O", 0.8266, 0.4225, 0.4999], ["O", 0.1103, 0.1409, 0.4078], ["O", 0.28, 0.2919, 0.4312], ["Sr", 0.7248, 0.9987, 0.4625], ["O", 0.3556, 0.6414, 0.8867], ["O", 0.0096, 0.2154, 0.6104], ["O", 0.5988, 0.8069, 0.5083], ["Ti", 0.2879, 0.5292, 0.8547], ["Sr", 0.9741, 0.1343, 0.8026], ["O", 0.32, 0.7237, 0.7421], ["O", 0.7647, 0.0234, 0.8045], ["O", 0.6275, 0.1256, 0.9911], ["O", 0.9016, 0.9437, 0.8782], ["Sr", 0.3211, 0.2581, 0.8174], ["O", 0.1138, 0.3947, 0.6976], ["O", 0.1987, 0.0156, 0.5897], ["O", 0.927, 0.6646, 0.5178], ["Sr", 0.7075, 0.6259, 0.665], ["O", 0.0749, 0.3997, 0.5191], ["O", 0.023, 0.2394, 0.9536], ["O", 0.142, 0.58, 0.8351], ["O", 0.5536, 0.2475, 0.81], ["Sr", 0.854, 0.3892, 0.9116], ["O", 0.099, 0.8542, 0.6872], ["Ti", 0.2205, 0.8846, 0.5587], ["Ti", 0.445, 0.2058, 0.6287], ["O", 0.8991, 0.9761, 0.6253], ["Ti", 0.8756, 0.1197, 0.6015], ["Sr", 0.5754, 0.0583, 0.7696], ["Sr", 0.1847, 0.26, 0.5693], ["Sr", 0.7669, 0.755, 0.7655], ["O", 0.1433, 0.1222, 0.725], ["O", 0.8698, 0.5898, 0.8813], ["O", 0.0892, 0.9289, 0.806], ["Sr", 0.1038, 0.0607, 0.6551], ["Ti", 0.4268, 0.4192, 0.5441], ["O", 0.8815, 0.4918, 0.5788], ["Sr", 0.6928, 0.954, 0.6617], ["Ti", 0.2071, 0.9875, 0.8392], ["O", 0.3753, 0.8799, 0.9882], ["O", 0.7702, 0.9693, 0.9594], ["O", 0.7353, 0.2116, 0.4343], ["Ti", 0.2468, 0.6059, 0.5922], ["O", 0.4782, 0.2617, 0.9538], ["O", 0.343, 0.0113, 0.8081], ["O", 0.1482, 0.7445, 0.5842], ["Sr", 0.5991, 0.9865, 0.5562], ["Sr", 0.4988, 0.2459, 0.4569], ["O", 0.367, 0.6417, 0.626], ["O", 0.2202, 0.8718, 0.8768], ["Sr", 0.2511, 0.4873, 0.4632], ["Sr", 0.7422, 0.7473, 0.9307], ["Sr", 0.206, 0.9187, 0.7471], ["O", 0.8688, 0.377, 0.987], ["O", 0.4795, 0.4804, 0.4396], ["Sr", 0.2626, 0.7645, 0.9349], ["O", 0.6789, 0.1463, 0.7083], ["O", 0.9893, 0.7889, 0.9549], ["Sr", 0.3958, 0.8629, 0.4795], ["O", 0.8781, 0.3727, 0.4027], ["O", 0.6324, 0.6285, 0.4076], ["Ti", 0.4792, 0.7596, 0.733], ["O", 0.3077, 0.3777, 0.8767], ["O", 0.7346, 0.5559, 0.794], ["O", 0.754, 0.1955, 0.8795], ["O", 0.3342, 0.5648, 0.5477], ["Sr", 0.1919, 0.5605, 0.7668], ["O", 0.1834, 0.4664, 0.6106], ["O", 0.2146, 0.033, 0.9597], ["O", 0.6843, 0.4253, 0.8625], ["Sr", 0.894, 0.4397, 0.7547], ["Sr", 0.9918, 0.0128, 0.9368], ["Ti", 0.7677, 0.9299, 0.8483], ["Sr", 0.541, 0.4547, 0.77], ["Sr", 0.0247, 0.7807, 0.4636], ["O", 0.9523, 0.9907, 0.4386], ["Sr", 0.5378, 0.6889, 0.5656], ["O", 0.3567, 0.3363, 0.5078], ["O", 0.0924, 0.3266, 0.7766], ["Ti", 0.6889, 0.2686, 0.6748], ["Ti", 0.7001, 0.2781, 0.8365], ["Ti", 0.9404, 0.4999, 0.5301], ["Ti", 0.9728, 0.7441, 0.694], ["Sr", 0.9037, 0.7499, 0.5901], ["O", 0.7474, 0.2038, 0.6282], ["O", 0.2981, 0.4696, 0.9616], ["O", 0.5513, 0.8268, 0.776], ["O", 0.9858, 0.6547, 0.7393], ["Sr", 0.7003, 0.616, 0.4805], ["O", 0.9385, 0.6439, 0.6531], ["O", 0.4289, 0.3056, 0.585], ["O", 0.7956, 0.7754, 0.4355], ["Sr", 0.5028, 0.5081, 0.9241], ["O", 0.04, 0.5112, 0.4347], ["Ti", 0.1732, 0.2858, 0.7327]]}, "definitions": "The barrier for holes is the channel's valence edge less the insulator's, and that for electrons is the insulator's conduction edge less the channel's. By our own rule, the glass's valence edge passes over one filled level for every 20 anions, which in oxides usually puts it 0.2 to 0.7 eV under the highest, and with nitrogen can put it further. Its conduction edge passes over up to as many empty levels that are spread over fewer than ten atoms.", "run_times": ["r²SCAN and HSE06 on the channel's crystal in our DFT code (8 atoms): 26 s on 16 vCPUs (Intel Xeon).", "melt, quench and vibrations of the glass with PET-MAD, 6 runs (101 atoms): 1,499 to 1,997 s each on 4 vCPUs (AMD EPYC).", "r²SCAN relaxation of the glass in our DFT code, 6 runs (101 atoms): 167 to 757 s each on 16 vCPUs (AMD EPYC, Intel Xeon).", "levels of the glass in our DFT code, once with HSE06 and twice with dielectric-dependent PBE0, 6 runs (101 atoms): 287 to 1,269 s each on 16 vCPUs (AMD EPYC, Intel Xeon).", "melt and quench of the insulator on the channel with PET-MAD, 10 runs (219 atoms): 467 to 1,057 s each on 16 vCPUs (AMD EPYC, Intel Xeon).", "r²SCAN relaxation of the stack in our DFT code, 10 runs (219 atoms): 184 to 561 s each on 16 vCPUs (AMD EPYC, Intel Xeon)."]}